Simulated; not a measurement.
{"formula": "Cu2CdIn2Se5", "space_group": "Cm", "property": "dielectric response", "method": {"name": "r²SCAN perturbation theory for the field, and r²SCAN+rVV10 finite displacements for the vibrations, at 0 K", "program": "dft", "known_error": "In our tests against measurements, in r²SCAN, electronic permittivities were typically 5% off (81 crystals)."}, "notes": ["HSE06, or a U, can also open a gap in a crystal that is really a metal, and an insulator's response then doesn't apply to it.", "The remaining notes are on the crystal's structure and ground state.", "r²SCAN+rVV10 puts Cu's and Ag's filled d levels too high, so such a compound's gap is typically 0.6 to 1.1 eV too narrow, and can close."], "structure": {"cell": {"a": 21.541, "b": 4.139, "c": 5.826, "beta": 105.61}, "sites": [["Cu", "2a", 0, 0, 0], ["Cu", "2a", 0.1914, 0, 0.1984], ["Cd", "2a", 0.4007, 0, 0.417], ["In", "2a", 0.5951, 0, 0.6087], ["In", "2a", 0.7939, 0, 0.8169], ["Se", "2a", 0.0953, 0, 0.3332], ["Se", "2a", 0.288, 0, 0.5324], ["Se", "2a", 0.4988, 0, 0.7927], ["Se", "2a", 0.6948, 0, 0.9895], ["Se", "2a", 0.9031, 0, 0.1385]], "relaxed_in": "r²SCAN+rVV10", "starting_structure": "a calculated one, made by putting other elements into a structure from the Materials Project or the Crystallography Open Database and relaxing it with the learned potential PET-OMat"}, "values": {"static_permittivity": null, "electronic_permittivity": null, "ionic_permittivity": null, "refractive_index": null, "principal_refractive_indices": null, "birefringence": null, "reflectance_below_the_gap": null, "electronic_polarisability_Å3_per_formula_unit": null, "static_permittivity_tensor": null, "electronic_permittivity_tensor": null, "born_charges_e": null, "infrared_active_frequencies_cm-1": null, "permittivity_that_each_adds": null, "other_optical_frequencies_cm-1": null, "highest_polar_longitudinal_frequency_cm-1": null}, "ground_state": {"method": "r²SCAN+rVV10", "program": "dft", "energy_above_hull_meV_per_atom": 11, "magnetic_order": "none"}, "notes_on_the_results": {"notes": ["No permittivity is given. In r²SCAN+rVV10 the crystal has no gap, so it screens a steady field completely.", "The crystal has no gap in r²SCAN+rVV10, and a separate run found one of 0.61 eV in HSE06."]}}